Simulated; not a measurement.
{"formula": "BaTiO3", "space_group": "P4mm", "property": "point defect", "of": {"defect": "interstitial O"}, "method": {"name": "DD-RSH-CAM supercell at one k-point, with the atoms relaxed from where r²SCAN left them after a search in PBEsol, and corrected for its size", "program": "VASP 6.6.1, with our DFT code for the band gap and the permittivities, and pydefect 0.10.1 for the correction", "known_error": "This sort of defect wasn't checked systematically, but donors' levels deeper than 0.1 eV were 0.4 eV from measured ones on average, and anion vacancies' 0.2 eV; those tests had no relaxation in the hybrid."}, "notes": ["Charges from +2 to −2 were calculated, in a supercell of 60 atoms whose images lie 9.8 Å apart. There, at one mean-value k-point, away from Γ, VASP relaxed 23 defect structures with PBEsol, and then, with r²SCAN, the best at each charge that the defect held. A relaxation stops, often at its first step in the second functional, once it is predicted to gain under 4 meV more in the first or 8 meV in the second, and that gain is counted. One that runs out of steps may have up to 50 meV left. The size correction (after Kumagai and Oba) uses a static permittivity taken as 21 to over 200 by axis. In our DFT code's perturbation theory with r²SCAN a polar vibration is imaginary, at 129i cm⁻¹, so the crystal has no static permittivity of its own, and that vibration is taken as real and very soft.", "Each charge's spin was chosen in PBEsol, at a k-point that splits degenerate levels, so a higher one may be the true one. Only its likeliest places were calculated, so a lower one may have been missed. Only the nearest neighbours are listed, so longer bonds may be left out.", "The remaining notes are on the crystal's structure and ground state.", "The gap in r²SCAN is typically 20 to 30% too narrow, by our tests."], "caution": "Some of these results are doubtful; see the notes after them.", "structure": {"cell": {"a": 3.972, "c": 4.113}, "sites": [["Ba", "1a", 0, 0, 0], ["Ti", "1b", 0.5, 0.5, 0.4819], ["O", "1b", 0.5, 0.5, 0.0391], ["O", "2c", 0.5, 0, 0.5222]], "relaxed_in": "r²SCAN", "starting_structure": "a measured one from the Crystallography Open Database"}, "values": {"host_band_gap_eV": 4.34, "stable_charges": [2, 1, 0, -2], "transition_levels": [{"charges": "+2/+1", "above_valence_band_eV": 0.41, "below_conduction_band_eV": 3.93}, {"charges": "+1/0", "above_valence_band_eV": 1.31, "below_conduction_band_eV": 3.03}, {"charges": "0/-2", "above_valence_band_eV": 3.23, "below_conduction_band_eV": 1.11}], "capture_of_a_carrier": {"charge_before": 1, "captures": "electron", "zero_phonon_line_eV": 3.03, "relaxation_energy_eV": 1.31, "mean_phonon_energy_meV": 118, "huang_rhys_factor": 11.1, "classical_barrier_to_nonradiative_capture_eV": 0.56, "emission_peak_if_radiative_eV": 1.72, "emission_width_at_300_K_eV": 0.94}}, "ground_state": {"method": "r²SCAN", "program": "our DFT code", "energy_above_hull_meV_per_atom": 0, "magnetic_order": "none"}, "notes_on_the_results": {"notes": ["By its imaginary polar vibration the perfect crystal would distort at 0 K, and these numbers are for the undistorted form.", "VASP then relaxed the perfect cell and six of the defect's structures in DD-RSH-CAM, on the same lattice. The perfect cell's atoms moved by up to 0.03 Å, which gained 0.13 eV, and the defect's structures were given the same moves beforehand. The valence-band top is the perfect cell's highest level, moved by r²SCAN's step from its k-point to the true top. The gap of 4.34 eV is DD-RSH-CAM's by our DFT code on r²SCAN's structure, plus the 0.06 eV by which relaxing widened it at the cell's k-point. DD-RSH-CAM's share of exact exchange falls from 100% at short range to 18% at long range, which is the inverse of the crystal's electronic permittivity, and is half way between at 0.3 Å. Where a band edge is made of d levels whose shell isn't full, DD-RSH-CAM's gap can be far too wide: by 1 to 3 eV in the monoxides from MnO to NiO (Liu et al., 2020, J. Phys.: Condens. Matter 32, 015502). In our tests it is 0.7 eV too wide in TiO₂, whose shell is empty, and in LiCoO₂, whose cobalt has no moment, it is 6.5 eV where HSE06 gives 4.2.", "With r²SCAN, VASP also ran the states that are stable or nearly so in a larger supercell, of 130 atoms whose images lie 12.6 Å apart, but at a charge of +2, a carrier that was held in the first cell didn't stay localised there. So they all keep the first cell's energies, of which that state's is less sure than usual.", "As the Fermi level rises through the gap, the defect's charge goes from +2 to +1, then 0, then −2. (+2/+1) lies 0.41 eV above the valence-band top and 3.93 eV below the conduction-band bottom. (+1/0) lies 1.31 eV above the valence-band top and 3.03 eV below the conduction-band bottom. (0/−2) lies 3.23 eV above the valence-band top and 1.11 eV below the conduction-band bottom. It takes more than one electron at once (negative U), and there the charge −1 lies 0.94 eV higher.", "Counting from the valence-band top, the study from r²SCAN's energies, in HSE06's gap of 3.3 eV, has (+2/+1) at 0.27 eV; (+1/0) at 0.81 eV; (0/−2) at 2.45 eV. That puts (+2/+1) 3.04 eV, (+1/0) 2.50 eV and (0/−2) 0.86 eV below HSE06's conduction-band bottom.", "At a charge of −2, it has 2 Ti at 1.88 Å, 1 O at 2.12 Å and 2 Ba at 2.42 Å, and one O atom has moved 0.9 Å away from it. At a charge of 0, it has 1 O at 1.40 Å, and one O atom has moved 0.8 Å away from it. At a charge of +1, with one unpaired electron and 82% of the atoms' spin on two O, it has 1 O at 1.28 Å, and one O atom has moved 0.7 Å away from it. At a charge of +2, it has 2 O at 1.38 to 1.45 Å, and one O atom has moved 0.8 Å towards it.", "The defect's own relaxation in DD-RSH-CAM gained 1.15 eV at +2, 0.16 eV at +1, 0.09 eV at 0, 0.10 eV at −1 and 0.14 eV at −2.", "At a charge of +1 the defect can capture an electron from the conduction-band bottom, which frees 3.03 eV. The atoms then move, by 2.0 amu^½ Å in mass-weighted distance, and give 1.31 eV to phonons, so the emission peaks at 1.72 eV. Of that relaxation, 0.39 eV is the correction for the cell's size, mostly for the ions' polarisation beyond it. The motion and its forces are only those within the cell. By the forces that set off that motion, the phonons' mean energy is 118 meV, and so the Huang–Rhys factor is 11. That makes the band 0.93 eV wide at half its height in the cold, and 0.94 eV at 300 K. The two states' parabolas cross 0.56 eV up, which is the classical barrier to capture without light. Any error in DD-RSH-CAM's gap passes into these energies. Stiff modes rule the phonons' mean energy, so the Huang–Rhys factor is a lower bound. This hybrid's light wasn't checked against measurement.", "In the study in r²SCAN, the last hole at a charge of +2 is bound hardly more deeply, if at all, than one that traps itself in the perfect crystal, which gains perhaps 0.20 eV with its self-interaction avoided. So it may belong or pass to the host, and that charge may not be stable.", "Another form of this crystal is 2 meV per atom lower, so this one may be unstable to a distortion that this supercell can't hold."]}, "run_times": {"this_property": ["Our DFT code, r²SCAN DFPT permittivity and Born charges with their ground state (5 atoms, 250 k-points, further k-points of its own for the field's response): 17 s on 4 vCPUs (Intel Xeon).", "Our DFT code, RPA@r²SCAN dielectric matrix at one q-point with its ground state (5 atoms, 8 k-points, 582 empty bands, 150 eV screening cutoff): 5 s on 4 vCPUs (AMD EPYC).", "Our DFT code, DD-RSH-CAM single point (5 atoms, 128 k-points): 12 s on 16 vCPUs (AMD EPYC).", "Our DFT code, r²SCAN single point (5 atoms, 128 k-points): 5 s on 4 vCPUs (AMD EPYC).", "Our DFT code, HSE06 single point (5 atoms, 128 k-points): 11 s on 16 vCPUs (AMD EPYC).", "Our DFT code, r²SCAN single point with band energies (5 atoms, 250 k-points, bands at 4 k-points): 5 s on 4 vCPUs (AMD EPYC).", "Our DFT code, r²SCAN DFPT Γ-point phonons, permittivity and Born charges with their ground state (5 atoms, 250 k-points, further k-points of its own for the field's response): 31 s on 4 vCPUs (Intel Xeon).", "pydefect, finite-size charge corrections, 41 runs: 2 to 8 s each on 4 vCPUs, summing to 2.3 min.", "Its runs, timed or not, include those on the perfect crystal, and the semilocal search for the defect's structures."]}}